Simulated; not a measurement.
{"formula": "CoPO3F·3H2O", "space_group": "P-1", "property": "Bader charges", "method": {"name": "r²SCAN+U+rVV10 (U = 2.3 eV on Co), with Bader's analysis of the density", "program": "our DFT code", "known_error": "In our tests on over 100 crystals, our DFT code's and VASP's mean charges of an element differed by 0.01 e in the median, and by about 0.3 e at most, in perchlorates, where our DFT code's match a calculation with all the electrons."}, "notes": ["Sites are numbered by element in the order of the structure's list, and are given only where an element's atoms differ by 0.05 e or more.", "A Bader charge is not an oxidation state: in a salt it's usually smaller, and in an alloy it also counts how the atoms share the space.", "Our own script averages the atoms' charges, and gives any maximum of the density on a bond between two like atoms of a non-metal or metalloid to those atoms.", "The remaining notes are on the crystal's structure and ground state.", "In our tests on oxides, the gap in r²SCAN with a U missed measured ones by 0.5 eV on average, and was about as often too wide as too narrow.", "r²SCAN+U+rVV10 can choose the wrong magnetic order, or give one to a crystal that really has none."], "structure": {"cell": {"a": 4.742, "b": 5.565, "c": 10.159, "alpha": 96.27, "beta": 99.59, "gamma": 92.11}, "sites": [["Co", "1a", 0, 0, 0], ["Co", "1f", 0.5, 0, 0.5], ["H", "2i", 0.0082, 0.7567, 0.3978], ["H", "2i", 0.0299, 0.1952, 0.3833], ["H", "2i", 0.1425, 0.5378, 0.9018], ["H", "2i", 0.2335, 0.5535, 0.4208], ["H", "2i", 0.2548, 0.1773, 0.2864], ["H", "2i", 0.3623, 0.746, 0.8882], ["P", "2i", 0.4332, 0.173, 0.8068], ["O", "2i", 0.1606, 0.7109, 0.8909], ["O", "2i", 0.1922, 0.7195, 0.4517], ["O", "2i", 0.2212, 0.2335, 0.8992], ["O", "2i", 0.2313, 0.2292, 0.3802], ["O", "2i", 0.2959, 0.121, 0.6592], ["O", "2i", 0.3631, 0.02, 0.1511], ["F", "2i", 0.3756, 0.5859, 0.1836]], "relaxed_in": "r²SCAN+U+rVV10 (U = 2.3 eV on Co)", "starting_structure": "a calculated one from the Materials Project"}, "values": {"mean_charges_e": {"Co": 1.49, "H": 0.64, "P": 3.88, "O": -1.39, "F": -0.85}, "charges_of_unlike_sites_e": {"O1": -1.26, "O2": -1.27, "O3": -1.53, "O4": -1.24, "O5": -1.53, "O6": -1.53}, "mean_basin_volumes_Å3": {"Co": 9.2, "H": 1.7, "P": 2.8, "O": 15.5, "F": 14.6}}, "ground_state": {"method": "r²SCAN+U+rVV10", "program": "our DFT code", "energy_above_hull_meV_per_atom": 3, "magnetic_order": "ferrimagnetic"}, "notes_on_the_results": {"notes": ["The remaining notes are on the crystal's structure and ground state.", "Its opposed Co moments are equal, as in an antiferromagnet, and it counts as ferrimagnetic only because no symmetry relates their sites."]}, "run_times": {"this_property": ["Our DFT code, r²SCAN+U+rVV10 single point with Bader charges (30 atoms, 192 k-points, spin-polarised): 1.7 min on 16 vCPUs (AMD EPYC)."]}}